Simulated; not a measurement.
{"formula": "Sr3LaMn2W2O12", "space_group": "P1", "property": "band gap", "method": {"name": "HSE06, without phonons or spin–orbit coupling", "program": "dft", "known_error": "In our tests on 44 magnetic insulators of 3d metals, HSE06 missed the measured gap, mostly an edge of absorption, by 0.7 eV on average, and was usually too wide."}, "notes": ["Those differ slightly, which adds to the error of any difference between the runs, and can by itself fail a check.", "Whether the gap is direct is judged in the zone of the magnetic cell, which is twice as large as the crystal's primitive cell and folds its bands.", "Spin–orbit coupling, which is left out, may change this gap.", "An atomic sphere holds only a third to three quarters of a 4d or 5d ion's spin.", "The remaining notes are on the crystal's structure and ground state.", "The gap in r²SCAN+U may be too narrow, but a U on Mo or W can also open a gap in a crystal that is really a metal.", "The magnetic orders were compared without spin–orbit coupling, which is strong on W, and can change which is lowest.", "r²SCAN+U can choose the wrong magnetic order, or give one to a crystal that really has none."], "caution": "Some of these results are doubtful; see the notes after them.", "values": {"band_gap_eV": 1.31, "gap_type": "indirect", "least_direct_gap_eV": 1.34, "band_gap_with_spin_orbit_eV": null, "sizes_of_the_largest_moments_within_atomic_spheres_μB": {"Mn": 4.17, "W": 0.38}}, "structure": {"cell": {"a": 5.673, "b": 5.705, "c": 8.063, "alpha": 90.16, "beta": 89.86, "gamma": 90.68}, "sites": [["Sr", "1a", 0, 0, 0], ["Sr", "1a", 0.0194, 0.0764, 0.4974], ["Sr", "1a", 0.5084, 0.5668, 0.4946], ["La", "1a", 0.5083, 0.5009, 0.006], ["Mn", "1a", 0.0082, 0.5382, 0.7461], ["Mn", "1a", 0.5085, 0.0341, 0.2504], ["W", "1a", 0.0109, 0.5376, 0.2497], ["W", "1a", 0.5071, 0.0374, 0.7474], ["O", "1a", 0.0924, 0.5533, 0.0033], ["O", "1a", 0.2006, 0.8121, 0.2829], ["O", "1a", 0.2348, 0.8446, 0.7152], ["O", "1a", 0.2915, 0.3341, 0.2784], ["O", "1a", 0.3196, 0.3123, 0.7162], ["O", "1a", 0.4392, 0.0584, 0.9839], ["O", "1a", 0.5809, 0.0219, 0.5167], ["O", "1a", 0.6951, 0.7625, 0.7918], ["O", "1a", 0.7208, 0.7372, 0.2055], ["O", "1a", 0.7765, 0.2385, 0.7888], ["O", "1a", 0.8055, 0.2738, 0.204], ["O", "1a", 0.9426, 0.5202, 0.4909]], "relaxed_in": "r²SCAN+U (U = 1.7 eV on Mn and 3 eV on W)", "starting_structure": "a calculated one from the Materials Project"}, "ground_state": {"method": "r²SCAN+U", "program": "dft", "energy_above_hull_meV_per_atom": 12, "band_gap_eV": 1.39, "band_gap_with_spin_orbit_eV": 1.31, "magnetic_order": "antiferromagnetic"}, "notes_on_the_results": {"notes": ["HSE06 can hold up moments and open a false gap in a compound of a 4d or 5d metal that is really a metal, as many ruthenates and molybdates are.", "HSE06 with spin–orbit coupling isn't set up here for magnets. The change that the coupling makes in r²SCAN+U would leave a gap of 1.23 eV, but what it does to this partly filled shell there needn't hold in HSE06.", "The remaining notes are on the crystal's structure and ground state.", "The lowest calculated mixture of competing phases rests on the fitted energy of W, with which that metal's compounds are usually off by 0.1 eV for each of its atoms, and seldom by over 0.3. Alloys and other metal-rich compounds of W are left out in r²SCAN+U, and one of them might lower the mixture."]}, "run_times": {"this_property": ["HSE06 single point (40 atoms, 16 k-points, spin-polarised): 1.9 min on 32 vCPUs (AMD EPYC).", "PBEsol+U single point, 2 runs (40 atoms, 8 k-points, spin-polarised): 33 to 98 s each on 4 vCPUs (AMD EPYC).", "PBEsol+U search for the lowest filling of the orbitals (40 atoms, 8 k-points, spin-polarised, light settings): 2.0 min on 16 vCPUs (AMD EPYC).", "HSE06 single point (40 atoms, 16 k-points, spin-polarised): 9.2 min on 32 vCPUs (AMD EPYC).", "Together these used 6.6 vCPU-hours."]}}